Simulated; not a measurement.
{"formula": "Ag2BiSbTe4", "space_group": "I-4m2", "property": "band gap", "method": {"name": "HSE06, without phonons or spin–orbit coupling, but for the values that name the coupling", "program": "dft", "known_error": "In our tests HSE06 closed several narrow gaps, of up to 0.3 eV, and an optical one of 0.75 eV. A zero can also be false where the real crystal has a lower symmetry."}, "notes": ["The calculation keeps the crystal's symmetry, so it could miss a gap that needs orbitals or charges to order, or atoms to pair.", "The remaining notes are on the crystal's structure and ground state.", "r²SCAN+rVV10 puts Cu's and Ag's filled d levels too high, so such a compound's gap is typically 0.6 to 1.1 eV too narrow, and can close."], "structure": {"cell": {"a": 6.103, "c": 12.244}, "sites": [["Ag", "2a", 0, 0, 0], ["Ag", "2c", 0, 0.5, 0.25], ["Bi", "2b", 0, 0, 0.5], ["Sb", "2d", 0, 0.5, 0.75], ["Te", "4e", 0, 0, 0.2442], ["Te", "4f", 0, 0.5, 0.0007]], "relaxed_in": "r²SCAN+rVV10", "starting_structure": "a calculated one from the Alexandria database"}, "values": {"band_gap_eV": 0.0, "band_gap_with_spin_orbit_eV": 0.0}, "ground_state": {"method": "r²SCAN+rVV10", "program": "dft", "energy_above_hull_meV_per_atom": 57, "band_gap_eV": 0.0, "band_gap_with_spin_orbit_eV": 0.0, "magnetic_order": "none"}, "notes_on_the_results": {"notes": ["The valence and conduction bands overlap, by at least 0.14 eV.", "When HSE06 is made self-consistent with spin–orbit coupling, any gap is still under 0.05 eV."]}, "run_times": {"this_property": ["HSE06 single point with band energies (8 atoms, 75 k-points, bands at 13 k-points): 26 s on 16 vCPUs (AMD EPYC).", "HSE06 single point (8 atoms, 75 k-points): 40 s on 16 vCPUs (Intel Xeon).", "HSE06+SOC single point with band energies (8 atoms, 75 k-points, bands at 3 k-points): 6.8 min on 32 vCPUs (Intel Xeon).", "Together these used 3.9 vCPU-hours."]}}